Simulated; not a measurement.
{"formula": "TiV(PO4)2", "space_group": "P1", "property": "band gap and magnetic moments under pressure", "method": {"name": "r²SCAN+U (U = 1.4 eV on Ti and 1 eV on V), from cells of slightly less and more volume with the shape and atoms relaxed, at 0 K", "program": "dft", "known_error": "In our tests of r²SCAN on nine mostly stiff crystals without moments, the gap's dE/d ln V was on average 1.0 eV from the measured one and its dE/dP 7 meV per GPa, though a soft crystal's error per GPa can be many times that, and those tests say nothing of a magnet's slopes."}, "notes": ["The remaining notes are on the crystal's structure and ground state.", "In our tests on oxides, the gap in r²SCAN with a U missed measured ones by 0.5 eV on average, and was about as often too wide as too narrow.", "r²SCAN+U can choose the wrong magnetic order, or give one to a crystal that really has none.", "With a U, an order of the d orbitals can distort a crystal far more than it really does."], "caution": "Some of these results are doubtful; see the notes after them.", "values": {"gap_slope_with_pressure_meV_per_GPa": -1.3, "gap_slope_with_log_volume_eV": 0.18, "least_direct_gap_slope_with_log_volume_eV": 0.21, "log_moment_slope_with_log_volume": 0.2, "hydrostatic_bulk_modulus_GPa": 140}, "structure": {"cell": {"a": 8.48, "b": 8.491, "c": 8.504, "alpha": 60.74, "beta": 60.89, "gamma": 60.86}, "sites": [["Ti", "1a", 0, 0, 0], ["Ti", "1a", 0.2125, 0.2138, 0.2124], ["Ti", "1a", 0.7085, 0.7093, 0.7087], ["V", "1a", 0.3535, 0.3537, 0.3524], ["V", "1a", 0.4955, 0.4934, 0.4932], ["V", "1a", 0.8545, 0.8544, 0.8542], ["P", "1a", 0.1049, 0.8109, 0.4009], ["P", "1a", 0.3084, 0.6076, 0.8925], ["P", "1a", 0.4011, 0.1051, 0.8105], ["P", "1a", 0.6066, 0.8928, 0.3087], ["P", "1a", 0.8102, 0.401, 0.1034], ["P", "1a", 0.8927, 0.3095, 0.6066], ["O", "1a", 0.0343, 0.8645, 0.2394], ["O", "1a", 0.0871, 0.303, 0.4482], ["O", "1a", 0.1121, 0.7696, 0.9168], ["O", "1a", 0.1683, 0.9654, 0.3676], ["O", "1a", 0.2397, 0.0351, 0.8624], ["O", "1a", 0.2632, 0.616, 0.4068], ["O", "1a", 0.3018, 0.4489, 0.0876], ["O", "1a", 0.3422, 0.5482, 0.7364], ["O", "1a", 0.3682, 0.1678, 0.9648], ["O", "1a", 0.4081, 0.2636, 0.6151], ["O", "1a", 0.4481, 0.0874, 0.3021], ["O", "1a", 0.4682, 0.6795, 0.8425], ["O", "1a", 0.5463, 0.7358, 0.3423], ["O", "1a", 0.5967, 0.9427, 0.7886], ["O", "1a", 0.6155, 0.4066, 0.2601], ["O", "1a", 0.6788, 0.8417, 0.468], ["O", "1a", 0.7369, 0.3446, 0.5434], ["O", "1a", 0.7686, 0.9157, 0.1131], ["O", "1a", 0.7901, 0.5967, 0.9405], ["O", "1a", 0.8416, 0.4689, 0.6782], ["O", "1a", 0.8644, 0.2401, 0.0321], ["O", "1a", 0.9142, 0.1137, 0.7687], ["O", "1a", 0.9422, 0.7898, 0.5958], ["O", "1a", 0.9648, 0.368, 0.1669]], "relaxed_in": "r²SCAN+U (U = 1.4 eV on Ti and 1 eV on V)", "starting_structure": "a calculated one from the Materials Project"}, "ground_state": {"method": "r²SCAN+U", "program": "dft", "energy_above_hull_meV_per_atom": 10, "band_gap_eV": 0.78, "magnetic_order": "ferrimagnetic", "kind_of_order_is_decided_in_this_method": false}, "notes_on_the_results": {"notes": ["With 2% less and more volume (steps of 0.02 in ln V), and the shape and atoms relaxed, in the same magnetic order, the pressure changes by +2.91 and −2.68 GPa, which is a bulk modulus of 140 GPa. Each 1% of volume changes a by 0.39%, b by 0.39% and c by 0.40%, and the angles too.", "The r²SCAN+U gap changes by 0 meV when squeezed and by +7 meV when stretched, so dE/d ln V is 0.18 eV and dE/dP is −1.3 meV per GPa. The two sides differ, so that slope is rough.", "The least direct gap changes by −2 meV when squeezed and by +7 meV when stretched, so its dE/d ln V is 0.21 eV and its dE/dP is −1.5 meV per GPa. The two sides differ, so that slope is rough.", "The integral of the spin density's size, which is 0.26 μB per atom, changes by −0.41% when squeezed and by +0.37% when stretched, so d ln m/d ln V is 0.20. The net moment doesn't change.", "A slope of under 1 eV in the volume is within the method's error, so even its sign is unsure.", "The remaining notes are on the crystal's structure and ground state.", "The crystal's structure is within 0.1 Å of space group R3.", "The crystal's relaxation began in space group R3 with 36 atoms in the primitive cell, and didn't keep that symmetry.", "The magnetic order is undecided, since the lowest states are too close to rank with confidence."]}, "run_times": {"this_property": ["r²SCAN+U relaxation in a fixed cell, 9 runs (36 atoms, 108 k-points, spin-polarised): from 2.6 min (1 step) to 15 min (8 steps) on 16 vCPUs (AMD EPYC), summing to 94 min.", "r²SCAN+U single point with band energies, 3 runs (36 atoms, 108 k-points, bands at 52 k-points, spin-polarised): 2.3 to 3.7 min each on 16 vCPUs, summing to 8.9 min.", "Together these used 27 vCPU-hours."]}}